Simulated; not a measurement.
{"formula": "Rb3PbCr2Br9", "space_group": "Cm", "property": "orbital make-up of the electronic states", "method": {"name": "r²SCAN+U+rVV10 (U = 1 eV on Cr), with Löwdin's projections of the states", "program": "our DFT code", "known_error": "In our tests on eleven compounds of Cr to Ni, VASP's U, which acts on other orbitals than our DFT code's, gave the d states 1 to 9 points more of the valence edge, in one made the lowest empty state another band's, and moved the d states' centre up by up to 0.4 eV and the anion's p down by up to 0.6 in the five where those were compared, while another choice of orbitals often changes a share by 10 to 60% of itself."}, "notes": ["Our DFT code projects the states on free atoms' orbitals, made orthogonal by Löwdin's method, and our own script averages over energy, so counts and shares are approximate.", "A shell's centre is the mean energy of the middle 80% of its filled states, over all its element's atoms, and its marks are the means around their 10% and 90% points. Its count includes its share of the bonds, so a formally empty shell has one too.", "Energies are from the valence-band top, and states are counted down to −17 eV. A shell may have gaps between its marks, so its centre is a mean and needn't be a level. Weight in a distant band can pull a mark far out, and the centre too.", "The U lowers the filled states of the shell that it acts on and raises the empty ones, so these figures depend on its size.", "The shares of the highest filled and the lowest empty state are means over any states that are degenerate with them. Those within 0.3 eV can differ, since a flatter band nearby can outweigh that state.", "The rest of the states lies in shells that aren't named, such as most elements' outer s, or in no orbital, as between the atoms. Most metals' empty p shells aren't projected on, so their neighbours' counts and shares take in part of that weight.", "These states are calculated without spin–orbit coupling, which would split Br 4p, Pb 6p and Rb 4p.", "The remaining notes are on the crystal's structure and ground state.", "In our tests on five chlorides and bromides, the gap in r²SCAN with a U was up to 1.5 eV too narrow.", "r²SCAN+U+rVV10 can choose the wrong magnetic order, or give one to a crystal that really has none.", "With a U, an order of the d orbitals can distort a crystal far more than it really does."], "caution": "The crystal's structure or ground state is in some doubt; see the notes after the results.", "structure": {"cell": {"a": 13.561, "b": 7.579, "c": 9.479, "beta": 90.59}, "sites": [["Rb", "2a", 0, 0, 0], ["Rb", "2a", 0.3207, 0, 0.3572], ["Rb", "2a", 0.6513, 0, 0.6742], ["Pb", "2a", 0.3282, 0, 0.8495], ["Cr", "2a", 0.6552, 0, 0.1922], ["Cr", "2a", 0.9877, 0, 0.4916], ["Br", "2a", 0.164, 0, 0.6554], ["Br", "2a", 0.5294, 0, 0.9931], ["Br", "2a", 0.7869, 0, 0.3796], ["Br", "4b", 0.0455, 0.2418, 0.3209], ["Br", "4b", 0.2597, 0.2582, 0.0498], ["Br", "4b", 0.4263, 0.2641, 0.6629]], "relaxed_in": "r²SCAN+U+rVV10 (U = 1 eV on Cr)", "starting_structure": "a calculated one from the Alexandria database"}, "values": {"filled_shells": {"Rb 4p": {"electrons_per_atom": 6.0, "centre_eV": -11.05, "lower_mark_eV": -11.1, "upper_mark_eV": -10.9}, "Pb 6s": {"electrons_per_atom": 1.9, "centre_eV": -7.68, "lower_mark_eV": -9.7, "upper_mark_eV": -2.0}, "Pb 6p": {"electrons_per_atom": 1.5, "centre_eV": null, "lower_mark_eV": null, "upper_mark_eV": -2.3}, "Cr 3d": {"electrons_per_atom": 4.6, "centre_eV": -2.16, "lower_mark_eV": -4.2, "upper_mark_eV": -0.6}, "Br 4p": {"electrons_per_atom": 5.6, "centre_eV": -3.06, "lower_mark_eV": -4.6, "upper_mark_eV": -1.9}}, "shares_within_0.3_eV_of_the_valence_band_top_percent": {"Cr 3d": 61, "Br 4p": 28, "Pb 6p": 3, "Pb 6s": 2, "the rest": 6}, "shares_within_0.3_eV_of_the_conduction_band_bottom_percent": {"Cr 3d": 65, "Br 4p": 19, "Pb 6p": 6, "Pb 6s": 1, "the rest": 10}, "shares_of_the_highest_filled_state_percent": {"Cr 3d": 58, "Br 4p": 30, "Pb 6p": 3, "Pb 6s": 2, "the rest": 6}, "shares_of_the_lowest_empty_state_percent": {"Cr 3d": 68, "Br 4p": 13, "Pb 6p": 7, "the rest": 12}, "other_spins_edge_below_the_valence_band_top_eV": 1.66, "other_spins_edge_above_the_conduction_band_bottom_eV": 1.97, "top_and_bottom_have_opposite_spins": false}, "ground_state": {"method": "r²SCAN+U+rVV10", "program": "our DFT code", "energy_above_hull_meV_per_atom": 43, "magnetic_order": "ferromagnetic"}, "notes_on_the_results": {"notes": ["Part of Pb 6p lies far down, among the s bands, which pull its lower mark down to −15.3 eV, and can pull its centre too, which comes out at −5.78 eV, so neither is given as a value.", "The highest energy at which Rb 4p holds most of the states is −10.89 eV, and the next band begins 2.05 eV above that.", "The remaining notes are on the crystal's structure and ground state.", "The crystal's relaxation began in space group P-3m1 with 15 atoms in the primitive cell, and didn't keep that symmetry.", "The electrons with a U may settle in several states, and this is the lowest that a search found in this cell."]}, "run_times": {"this_property": ["Our DFT code, r²SCAN+U+rVV10 single point with density of states (30 atoms, 36 k-points, 192-point k-mesh for the density of states, spin-polarised): 17 min on 16 vCPUs (Intel Xeon)."]}}